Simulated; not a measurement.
{"formula": "Ta2Pd9Zn", "space_group": "P4/mmm", "property": "electric field gradients and quadrupole couplings", "method": {"name": "r²SCAN", "program": "our DFT code", "known_error": "In our tests on 74 crystals, 83 quadrupole couplings of various elements lay typically 10% from the measured ones, and within 25% four times in five, though small ones can be far off."}, "notes": ["The gradients are for atoms at rest. Vzz is the tensor's principal value of largest size. A coupling is the size of eQVzz/h, for the isotope's tabulated quadrupole moment Q (Stone, IAEA, INDC(NDS)-0833, 2021). A site's number counts its element's sites in the structure's order.", "Spin–orbit coupling is left out, which can move the gradients at and beside Ta. In our tests it moved some heavy elements' by next to nothing, and Bi's in Bi₂Se₃ by over half."], "caution": "Some of these results are doubtful; see the notes after them.", "values": {"sites": {"Ta": {"Vzz_1e21_V_per_m2": 0.81, "asymmetry": 0.0, "isotope": "181Ta", "quadrupole_coupling_size_MHz": 61.9, "highest_NQR_line_MHz": 13.3}, "Pd1": {"Vzz_1e21_V_per_m2": -5.7, "asymmetry": 0.0, "isotope": "105Pd", "quadrupole_coupling_size_MHz": 90.9, "highest_NQR_line_MHz": 27.3}, "Pd2": {"Vzz_1e21_V_per_m2": -7.35, "asymmetry": 0.06, "isotope": "105Pd", "quadrupole_coupling_size_MHz": 117, "highest_NQR_line_MHz": 35.2}, "Pd3": {"Vzz_1e21_V_per_m2": -8.54, "asymmetry": 0.0, "isotope": "105Pd", "quadrupole_coupling_size_MHz": 136, "highest_NQR_line_MHz": 40.9}, "Pd4": {"Vzz_1e21_V_per_m2": -9.17, "asymmetry": 0.29, "isotope": "105Pd", "quadrupole_coupling_size_MHz": 146, "highest_NQR_line_MHz": 43.2}, "Zn": {"Vzz_1e21_V_per_m2": 0.7, "asymmetry": 0.0, "Vzz_axis": "along c", "isotope": "67Zn", "quadrupole_coupling_size_MHz": 2.08, "highest_NQR_line_MHz": 0.624}}}, "structure": {"cell": {"a": 3.918, "c": 11.722}, "sites": [["Ta", "2g", 0, 0, 0.3243], ["Pd", "1c", 0.5, 0.5, 0], ["Pd", "2e", 0, 0.5, 0.5], ["Pd", "2h", 0.5, 0.5, 0.3359], ["Pd", "4i", 0, 0.5, 0.1693], ["Zn", "1a", 0, 0, 0]], "relaxed_in": "r²SCAN", "starting_structure": "a calculated one from the Alexandria database"}, "ground_state": {"method": "r²SCAN", "program": "our DFT code", "energy_above_hull_meV_per_atom": 10, "magnetic_order": "none"}, "notes_on_the_results": {"notes": ["The gradient at Pd1, Pd2, Pd3 and Pd4 is what is left of large parts that cancel. In our repeats of gradients over 0.3 × 10²¹ V/m² that passed our other checks, our DFT code's and VASP's sizes differed by over a quarter at 3 of 36 sites of Pd and 12 of 55 of Pt.", "At Ta, Pd1, Pd2, Pd3 and Pd4, a coarser mesh of k-points may change the gradient by up to a quarter, or by 0.04 × 10²¹ V/m² where it is small."]}, "run_times": {"this_property": ["Our DFT code, r²SCAN single point with electric field gradients (12 atoms, 1,024 k-points): 15 s on 16 vCPUs (AMD EPYC).", "Our DFT code, r²SCAN single point with electric field gradients (12 atoms, 486 k-points): 29 s on 4 vCPUs (AMD EPYC).", "Together these used 5.9 vCPU-minutes."]}}